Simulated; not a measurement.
{"formula": "ErCuAs2", "space_group": "P4/nmm", "property": "orbital make-up of the electronic states", "method": {"name": "r²SCAN, with Löwdin's projections of the states", "program": "our DFT code", "known_error": "In our tests on 61 crystals, our DFT code and VASP agreed within 0.05 eV on a centre and 1 point on a share nine times in ten, but another choice of orbitals often changes a share by 10 to 60% of itself, and typically moves a centre by 0.1 eV, or by 0.3 for an early metal's d and 0.7 for a metal's p."}, "notes": ["Our DFT code projects the states on free atoms' orbitals, made orthogonal by Löwdin's method, and our own script averages over energy, so counts and shares are approximate.", "A shell's centre is the mean energy of the middle 80% of its filled states, over all its element's atoms, and its marks are the means around their 10% and 90% points. Its count includes its share of the bonds, so a formally empty shell has one too.", "Energies are from the Fermi level, and states are counted down to −12 eV, or −17 for Er 5d, As 4s and As 4p. A shell may have gaps between its marks, so its centre is a mean and needn't be a level. Weight in a distant band can pull a mark far out, and the centre too.", "Densities of states are of both spins, and are converged to about 5%, except beside narrow peaks and in dips. Those at the Fermi level are averaged over about 0.1 eV, so beside a steep edge they take in its tail.", "The rest of the states lies in shells that aren't named, such as most elements' outer s, or in no orbital, as between the atoms. Most metals' empty p shells aren't projected on, so their neighbours' counts and shares take in part of that weight.", "The d shell of Er is wide enough to take in part of the neighbours' states, so its weight in the filled states and at the Fermi level can be too high.", "The remaining notes are on the crystal's structure and ground state.", "Er is calculated as trivalent, with its 4f electrons held in the core, so their moment and levels are left out. Its PAW file is pslibrary's, regenerated with an added f projector that was set by agreement with VASP."], "values": {"filled_shells": {"Er 5d": {"electrons_per_atom": 2.2, "centre_eV": null, "lower_mark_eV": null, "upper_mark_eV": -0.8}, "Cu 3d": {"electrons_per_atom": 9.7, "centre_eV": -3.05, "lower_mark_eV": -4.3, "upper_mark_eV": -1.6}, "As 4s": {"electrons_per_atom": 1.6, "centre_eV": -11.14, "lower_mark_eV": -13.0, "upper_mark_eV": -6.0}, "As 4p": {"electrons_per_atom": 3.7, "centre_eV": -3.37, "lower_mark_eV": -6.3, "upper_mark_eV": -0.9}}, "states_at_the_fermi_level_per_eV_per_atom": 0.19, "mean_states_per_eV_per_atom_in_ranges_from_the_fermi_level": {"−1.5 to 0 eV": 0.5, "−0.3 to 0 eV": 0.23, "0 to 0.3 eV": 0.18, "0 to 1.5 eV": 0.14}, "shares_at_the_fermi_level_percent": {"As 4p": 61, "Er 5d": 17, "Cu 3d": 12, "As 4s": 6, "the rest": 4}, "states_at_the_fermi_level_per_eV_per_atom_of_its_element": {"Er 5d": 0.13, "Cu 3d": 0.096, "As 4s": 0.023, "As 4p": 0.23}}, "structure": {"origin_choice": 2, "cell": {"a": 3.857, "c": 9.806}, "sites": [["Er", "2c", 0.25, 0.25, 0.2647], ["Cu", "2a", 0.75, 0.25, 0], ["As", "2b", 0.75, 0.25, 0.5], ["As", "2c", 0.25, 0.25, 0.8394]], "relaxed_in": "r²SCAN", "starting_structure": "a measured one from the Crystallography Open Database"}, "ground_state": {"method": "r²SCAN", "program": "our DFT code", "energy_above_hull_meV_per_atom": 0, "magnetic_order_without_4f_moments": "none"}, "notes_on_the_results": {"notes": ["Part of Er 5d lies far down, among the s bands, which pull its lower mark down to −10.4 eV, and can pull its centre too, which comes out at −3.42 eV, so neither is given as a value.", "Within 1.5 eV of the Fermi level the density of states, per eV and atom and averaged over about 0.1 eV, is highest (0.81) at the lower end of that range. Within 1.5 eV of the Fermi level it is lowest (0.098) at +0.65 eV."]}, "run_times": {"this_property": ["Our DFT code, r²SCAN single point with density of states (8 atoms, 324 k-points, 2,023-point k-mesh for the density of states): 14 s on 16 vCPUs (AMD EPYC)."]}}